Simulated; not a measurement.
{"formula": "CsAuTe", "space_group": "Pmma", "property": "surface energy and band edges", "of": {"face": "(0 1 1)", "termination": "Te, with Cs at 0.36 Å beneath it as cut"}, "method": {"name": "r²SCAN+rVV10 on a slab, with HSE06 for the band edges that are marked so", "program": "dft", "known_error": "In our tests on ten faces, ionisation energies were on average 0.4 eV off in HSE06 and 0.8 in r²SCAN, and up to 1.1 and 1.7 too low (MgO), and seven faces' affinities 0.3 and 0.4 eV off on average, and up to 0.9 and 1.2; the surface energy is untested."}, "notes": ["The cut breaks 11.0 Cs–Te (4.03 Å) bonds per nm², besides 7.4 Cs–Au (3.71 Å) contacts, for the two new faces together.", "The slab is bare and stoichiometric. A learned potential (PET-OMat) chose its cut and starting positions, from which r²SCAN+rVV10 relaxed it, with its middle held. A reconstruction may have been missed.", "The remaining notes are on the crystal's structure and ground state.", "The gap in r²SCAN+rVV10 is typically 20 to 30% too narrow, by our tests.", "With spin–orbit coupling a gap in r²SCAN+rVV10 is usually too narrow, so it needn't be nearer the real one than the gap without."], "caution": "The crystal's structure or ground state is in some doubt; see the notes after the results.", "values": {"surface_energy_J_per_m2": 0.29, "ionisation_energy_eV": 4.13, "electron_affinity_eV": 2.74, "ionisation_energy_hse06_eV": 4.43, "electron_affinity_hse06_eV": 2.65, "gap_at_face_eV": 1.39, "tensile_surface_stress_averaged_over_directions_N_per_m": 0.1, "outer_atoms_move_out_from_slab_middle_A": {"Te": -0.08}}, "structure": {"cell": {"a": 6.049, "b": 5.32, "c": 7.251}, "sites": [["Cs", "2e", 0.25, 0, 0.2883], ["Au", "2b", 0, 0.5, 0], ["Te", "2f", 0.25, 0.5, 0.7054]], "relaxed_in": "r²SCAN+rVV10", "starting_structure": "a calculated one from the Materials Project", "slab": {"atoms": 36, "thickness_A": 25.7, "surface_cell": {"a": 6.05, "b": 8.99, "gamma": 90.0}}}, "ground_state": {"method": "r²SCAN+rVV10", "program": "dft", "energy_above_hull_meV_per_atom": 0, "magnetic_order": "none"}, "notes_on_the_results": {"notes": ["The values leave out spin–orbit coupling, which takes the crystal's gap from 1.39 to 1.26 eV, and can move both band edges.", "The remaining notes are on the crystal's structure and ground state.", "The crystal's relaxation moved far from the starting structure.", "Learned potentials relaxed some other structures of this formula and put them higher, and DFT didn't calculate them, so one may still be lower."]}, "run_times": {"this_property": ["The learned potential PET-OMat, first guess at the structure, which DFT may not use (6 atoms): 9 s on 4 vCPUs (AMD EPYC).", "The learned potential PET-OMat, screening and relaxations of candidate slabs, 3 runs (at most 128 atoms): from 56 s (1 face) to 3.8 min (12 faces) on 16 vCPUs (AMD EPYC), summing to 5.7 min.", "r²SCAN+rVV10 relaxation in a fixed cell, 6 runs (cell with vacuum): from 9 s (18 atoms, 12 k-points, 2 steps) to 32 s (42 atoms, 6 k-points, 4 steps) on 16 vCPUs, summing to 1.9 min.", "r²SCAN+rVV10 single point, 8 runs: from 6 s (6 atoms, 4×4×4 k-mesh) to 19 s (30 atoms, 2 k-points, cell with vacuum) on 4 vCPUs (AMD EPYC), summing to 90 s.", "r²SCAN+rVV10 single point, 4 runs (cell with vacuum): from 22 s (30 atoms, 8 k-points) to 30 s (42 atoms, 8 k-points) on 16 vCPUs, summing to 1.7 min.", "r²SCAN+rVV10 single point with band energies, 3 runs (cell with vacuum): from 41 s (36 atoms, 12 k-points, bands at 16 k-points) to 78 s (42 atoms, 8 k-points, bands at 14 k-points) on 16 vCPUs, summing to 3.0 min.", "r²SCAN+rVV10 single point with band energies, 2 runs (6 atoms, bands at 1 k-point): 6 s (36 k-points) and 7 s (90 k-points) on 4 vCPUs (AMD EPYC).", "HSE06 single point with band energies (6 atoms, 90 k-points, bands at 1 k-point): 24 s on 16 vCPUs (Intel Xeon).", "HSE06 single point, 3 runs (cell with vacuum): from 20 s (12 atoms, 6 k-points) to 64 s (30 atoms, 2 k-points) on 16 vCPUs, summing to 1.9 min.", "Together these used 4.0 vCPU-hours.", "These runs were for 3 cuts of its faces together."]}}